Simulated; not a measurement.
{"formula": "HfTi3Ni2", "space_group": "Cmcm", "property": "orbital make-up of the electronic states", "method": {"name": "r²SCAN, with Löwdin's projections of the states", "program": "our DFT code", "known_error": "In our tests on 61 crystals, our DFT code and VASP agreed within 0.05 eV on a centre and 1 point on a share nine times in ten, but another choice of orbitals often changes a share by 10 to 60% of itself, and typically moves a centre by 0.1 eV, or by 0.3 for an early metal's d and 0.7 for a metal's p."}, "notes": ["Our DFT code projects the states on free atoms' orbitals, made orthogonal by Löwdin's method, and our own script averages over energy, so counts and shares are approximate.", "A shell's centre is the mean energy of the middle 80% of its filled states, over all its element's atoms, and its marks are the means around their 10% and 90% points. Its count includes its share of the bonds, so a formally empty shell has one too.", "Energies are from the Fermi level, and states are counted down to −12 eV, or −17 for Hf 5d and Ti 3d. A shell may have gaps between its marks, so its centre is a mean and needn't be a level. Weight in a distant band can pull a mark far out, and the centre too.", "Densities of states are of both spins, and are converged to about 5%, except beside narrow peaks and in dips. Those at the Fermi level are averaged over about 0.1 eV, so beside a steep edge they take in its tail.", "The rest of the states lies in shells that aren't named, such as most elements' outer s, or in no orbital, as between the atoms. Most metals' empty p shells aren't projected on, so their neighbours' counts and shares take in part of that weight.", "These states are calculated without spin–orbit coupling, which would split Hf 5d."], "caution": "The crystal's structure or ground state is in some doubt; see the notes after the results.", "structure": {"cell": {"a": 9.079, "b": 8.226, "c": 4.982}, "sites": [["Hf", "4c", 0, 0.0937, 0.25], ["Ti", "4c", 0, 0.4298, 0.25], ["Ti", "8g", 0.1551, 0.7539, 0.25], ["Ni", "8e", 0.2566, 0, 0]], "relaxed_in": "r²SCAN", "starting_structure": "a calculated one from the Alexandria database"}, "values": {"filled_shells": {"Hf 5d": {"electrons_per_atom": 3.3, "centre_eV": -1.86, "lower_mark_eV": -4.0, "upper_mark_eV": -0.3}, "Ti 3d": {"electrons_per_atom": 2.9, "centre_eV": -1.52, "lower_mark_eV": -3.6, "upper_mark_eV": -0.3}, "Ni 3d": {"electrons_per_atom": 8.8, "centre_eV": -2.66, "lower_mark_eV": -3.6, "upper_mark_eV": -1.5}}, "states_at_the_fermi_level_per_eV_per_atom": 0.88, "mean_states_per_eV_per_atom_in_ranges_from_the_fermi_level": {"−1.5 to 0 eV": 1.02, "−0.3 to 0 eV": 0.84, "0 to 0.3 eV": 1.02, "0 to 1.5 eV": 1.15}, "shares_at_the_fermi_level_percent": {"Ti 3d": 58, "Hf 5d": 18, "Ni 3d": 13, "the rest": 12}, "states_at_the_fermi_level_per_eV_per_atom_of_its_element": {"Hf 5d": 0.93, "Ti 3d": 1.01, "Ni 3d": 0.33}}, "ground_state": {"method": "r²SCAN", "program": "our DFT code", "energy_above_hull_meV_per_atom": 35, "magnetic_order": "ferrimagnetic"}, "notes_on_the_results": {"notes": ["Within 1.5 eV of the Fermi level the density of states, per eV and atom and averaged over about 0.1 eV, is highest (1.57) at −0.50 eV. Within 1.5 eV of the Fermi level it is lowest (0.54) at −1.45 eV.", "The remaining notes are on the crystal's structure and ground state.", "DFT often gives a metal weak moments that the real one lacks, so this one's may not be real."]}, "run_times": {"this_property": ["Our DFT code, r²SCAN single point with density of states (12 atoms, 252 k-points, 1,573-point k-mesh for the density of states, spin-polarised): 2.0 min on 16 vCPUs (Intel Xeon)."]}}